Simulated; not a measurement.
{"formula": "C10H9NO2Se", "space_group": "P-1", "property": "band gap", "method": {"name": "HSE06, without phonons or spin–orbit coupling, but for the values that name the coupling", "program": "dft", "known_error": ""}, "notes": ["HSE06's band edges were sought on its k-mesh, at points where the ground state's bands lie at or near their edges, and where its own levels pointed to a narrower gap. So a place that symmetry doesn't fix is usually taken from those bands, and is only rough.", "Coordinates of k are in the reciprocal axes of the conventional cell."], "structure": {"cell": {"a": 6.739, "b": 7.82, "c": 9.505, "alpha": 72.33, "beta": 74.75, "gamma": 71.13}, "sites": [["C", "2i", 0.017, 0.4549, 0.316], ["C", "2i", 0.043, 0.3257, 0.9182], ["C", "2i", 0.1188, 0.4408, 0.7844], ["C", "2i", 0.1112, 0.9787, 0.2802], ["C", "2i", 0.1677, 0.6849, 0.0505], ["C", "2i", 0.1711, 0.2128, 0.0332], ["C", "2i", 0.2282, 0.4651, 0.2815], ["C", "2i", 0.3061, 0.5793, 0.1495], ["C", "2i", 0.3366, 0.9381, 0.2997], ["C", "2i", 0.3935, 0.7847, 0.4365], ["H", "2i", 0.0369, 0.6366, 0.5798], ["H", "2i", 0.2828, 0.4476, 0.7612], ["H", "2i", 0.2952, 0.8207, 0.5398], ["H", "2i", 0.3349, 0.381, 0.3592], ["H", "2i", 0.3584, 0.0689, 0.3046], ["H", "2i", 0.3738, 0.6536, 0.4314], ["H", "2i", 0.4419, 0.9073, 0.196], ["H", "2i", 0.4697, 0.5869, 0.1226], ["H", "2i", 0.4394, 0.2357, 0.5606], ["O", "2i", 0.022, 0.0958, 0.6321], ["O", "2i", 0.3567, 0.2064, 0.0283], ["N", "2i", 0.0501, 0.1115, 0.1524], ["Se", "2i", 0.2332, 0.8522, 0.8657]], "relaxed_in": "r²SCAN+rVV10", "starting_structure": "a measured one from the Crystallography Open Database"}, "values": {"band_gap_eV": 3.28, "gap_type": "indirect", "valence_top_at": "zone-boundary point k = (0.5, 0.5, 0)", "conduction_bottom_at": "near k = (0.17, 0.24, 0.57)", "least_direct_gap_eV": 3.33, "least_direct_gap_at": "zone-boundary point k = (0.5, 0.5, 0)", "band_gap_with_spin_orbit_eV": 3.28}, "ground_state": {"method": "r²SCAN+rVV10", "program": "dft", "energy_above_hull_meV_per_atom": 203, "band_gap_eV": 2.55, "magnetic_order": "none"}, "notes_on_the_results": {"notes": ["Spin–orbit coupling doesn't change the gap in r²SCAN on this structure, and so is taken not to change HSE06's.", "The remaining notes are on the crystal's structure and ground state.", "Its volume ends 8% smaller than in the measured structure from which it began. The calculation leaves out thermal and zero-point expansion."]}, "run_times": {"this_property": ["HSE06 single point with band energies (46 atoms, 24 k-points, bands at 5 k-points): 28 s on 32 vCPUs (Intel Xeon).", "r²SCAN single point, 2 runs (46 atoms): 8 s (24 k-points) and 20 s (90 k-points) on 16 vCPUs.", "r²SCAN single point with band energies, 3 runs (46 atoms, 24 k-points): from 10 s (bands at 22 k-points) to 19 s (bands at 93 k-points) on 16 vCPUs (Intel Xeon), summing to 40 s.", "r²SCAN+SOC single point with band energies (46 atoms, 24 k-points, with a search for the band edges over many further k-points): 39 s on 16 vCPUs (Intel Xeon).", "Together these used 43 vCPU-minutes.", "Of these, the runs added for a study of the band edges with spin–orbit coupling (methods run: r²SCAN, r²SCAN+SOC) used 29 vCPU-minutes.", "A calculation may also rest on runs that weren't added for it."]}}